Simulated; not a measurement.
{"formula": "In2ZrNb2S6", "space_group": "R32", "property": "plasma frequency and Fermi velocity", "method": {"name": "r²SCAN+rVV10", "program": "The DFT code and BoltzTraP2 26.3.1", "known_error": "In our tests on 28 metals, its plasma frequencies missed the measured ones by 13% in the median and were mostly too high, most of all in the magnets Fe and FeSn, at 1.7 and 2.6 times the measured."}, "notes": ["BoltzTraP2 interpolated the bands from 786 irreducible k-points. The sums over the Fermi surface are at 300 K, without spin–orbit coupling. The plasma frequency is Drude's, unscreened. All electrons are taken to have one mean free path λ, which isn't calculated. Correlations that make electrons heavier are left out.", "These are the figures of the magnetic order that is given, and can change much with that order."], "caution": "The crystal's structure or ground state is in some doubt; see the notes after the results.", "values": {"plasma_frequency_eV": 2.03, "rms_fermi_velocity_1e5_m_per_s": 2.76, "resistivity_times_mean_free_path_1e-16_ohm_m2": 36.6, "lowest_plasma_frequency_eV": 0.59, "highest_plasma_frequency_eV": 2.46, "resistivity_times_mean_free_path_along_best_axis_1e-16_ohm_m2": 25.3, "resistivity_times_mean_free_path_along_worst_axis_1e-16_ohm_m2": 333, "spin_polarisation_of_current_percent": 7}, "structure": {"cell": {"a": 5.934, "c": 24.258}, "sites": [["In", "6c", 0, 0, 0.1826], ["Zr", "3a", 0, 0, 0], ["Nb", "6c", 0, 0, 0.3337], ["S", "18f", 0.0006, 0.3447, 0.0643]], "relaxed_in": "r²SCAN+rVV10", "starting_structure": "a calculated one, made by putting other elements into a structure from the Materials Project or the Crystallography Open Database and relaxing it with the learned potential PET-OMat"}, "ground_state": {"method": "r²SCAN+rVV10", "program": "dft", "energy_above_hull_meV_per_atom": 84, "magnetic_order": "ferromagnetic", "kind_of_order_is_decided_in_this_method": false}, "notes_on_the_results": {"notes": ["The plasma frequency is 2.46 eV in the ab plane and 0.59 along c, with a root mean square of 2.03.", "The resistivity times λ is 25.3 × 10⁻¹⁶ Ω m² in the ab plane and 333 along c, with a harmonic mean of 36.6.", "The mean plasma frequency is 1.49 eV for the majority spin and 1.39 eV for the minority spin, which add in squares. In these sums the two spins have 0.15 and 0.32 states per eV and atom, with root-mean-square velocities of 3.58 and 2.28 × 10⁵ m/s. With one relaxation time, the current's spin polarisation is 7%, in favour of the majority spin.", "The remaining notes are on the crystal's structure and ground state.", "The magnetic order is undecided, since the lowest states are too close to rank with confidence. DFT often gives a metal weak moments that the real one lacks, so this one's may not be real."]}, "run_times": {"this_property": ["r²SCAN+rVV10 single point with band energies, 5 runs (11 atoms, 392 k-points, spin-polarised): from 18 s (bands at 40 k-points) to 75 s (bands at 786 k-points) on 16 vCPUs (AMD EPYC), summing to 4.2 min.", "BoltzTraP2, band interpolation and Boltzmann transport, 3 runs (11 atoms, 8 bands): from 3 s (40 irreducible k-points) to 5 s (786 irreducible k-points) on 4 vCPUs (AMD EPYC), summing to 11 s.", "Together these used 68 vCPU-minutes."]}}